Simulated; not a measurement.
{"formula": "Ca2CuZn", "space_group": "Amm2", "property": "electric field gradients and quadrupole couplings", "method": {"name": "r²SCAN", "program": "dft", "known_error": "In our tests on 74 crystals, 83 quadrupole couplings of various elements lay typically 10% from the measured ones, and within 25% four times in five, though small ones can be far off."}, "notes": ["The gradients are for atoms at rest. Vzz is the tensor's principal value of largest size. A coupling is the size of eQVzz/h, for the isotope's tabulated quadrupole moment Q (Stone, IAEA, INDC(NDS)-0833, 2021). A site's number counts its element's sites in the structure's order."], "caution": "Some of these results are doubtful; see the notes after them.", "structure": {"cell": {"a": 4.278, "b": 4.265, "c": 10.95}, "sites": [["Ca", "2a", 0, 0, 0], ["Ca", "2b", 0.5, 0, 0.2874], ["Cu", "2a", 0, 0, 0.7008], ["Zn", "2b", 0.5, 0, 0.5859]], "relaxed_in": "r²SCAN", "starting_structure": "a calculated one from the Open Quantum Materials Database"}, "values": {"sites": {"Ca1": {"Vzz_1e21_V_per_m2": -0.84, "asymmetry": 0.77, "isotope": "43Ca", "quadrupole_coupling_size_MHz": 0.831, "highest_NQR_line_MHz": 0.167}, "Ca2": {"Vzz_1e21_V_per_m2": -0.95, "asymmetry": 0.05, "isotope": "43Ca", "quadrupole_coupling_size_MHz": 0.939, "highest_NQR_line_MHz": 0.201}, "Cu": {"Vzz_1e21_V_per_m2": -2.85, "asymmetry": 0.82, "Vzz_axis": "along a", "isotope": "63Cu", "quadrupole_coupling_size_MHz": 15.2, "highest_NQR_line_MHz": 8.39}, "Zn": {"Vzz_1e21_V_per_m2": 3.6, "asymmetry": 0.83, "isotope": "67Zn", "quadrupole_coupling_size_MHz": 10.6, "highest_NQR_line_MHz": 2.88}}}, "ground_state": {"method": "r²SCAN", "program": "dft", "energy_above_hull_meV_per_atom": 4, "magnetic_order": "none"}, "notes_on_the_results": {"notes": ["By Löwdin's projections, Cu's d orbitals hold 9.80 electrons, and dxy + dx²−y² − (dxz + dyz)/2 − dz² is +0.01, with z along the axis of Vzz. These counts move charge from anions to cations, so they compare only between sites with like neighbours, and to about 0.03 electron. A positive imbalance makes Vzz more positive, but uneven p orbitals, which aren't counted, often outweigh it.", "At Ca1, Ca2 and Zn, a coarser mesh of k-points may change the gradient by up to a quarter, or by 0.04 × 10²¹ V/m² where it is small.", "Where the asymmetry is near 1, Vzz's sign and axis say little."]}, "run_times": {"this_property": ["r²SCAN single point with electric field gradients, 2 runs (4 atoms): 21 s (4,200 k-points) and 43 s (10,164 k-points) on 16 vCPUs (AMD EPYC).", "r²SCAN single point (4 atoms, 2,160 k-points): 50 s on 4 vCPUs (AMD EPYC).", "Together these used 20 vCPU-minutes."]}}